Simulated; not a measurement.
{"formula": "Gd2BiO2", "space_group": "I4/mmm", "property": "core-level binding energy in X-ray photoemission", "of": {"line": "O 1s"}, "method": {"name": "HSE06 without the valence electrons' spin–orbit coupling, with a core electron lifted to the Fermi level on one atom in a supercell of 40 atoms, and the valence electrons relaxed (ΔSCF)", "program": "dft", "known_error": "In our tests without moments, this calculation in HSE06 missed 25 measured lines of B to Ti by 0.45 eV on average, mostly on the low side."}, "notes": ["The spins were started in the crystal's antiferromagnetic order.", "The energies are the calculation's own, with no measured line to set their scale. In the supercell, the DFT code's search for a lower state of the electrons was off. Satellites, vibrations and surfaces are left out.", "The remaining notes are on the crystal's structure and ground state.", "Without a U, r²SCAN can turn an insulating oxide or halide with moments into a metal.", "r²SCAN can choose the wrong magnetic order in a metal."], "caution": "Some of these results are doubtful; see the notes after them.", "values": {"binding_energy_from_the_fermi_level_eV": 529.35, "counted_from": "the Fermi level"}, "structure": {"cell": {"a": 3.908, "c": 13.643}, "sites": [["Gd", "4e", 0, 0, 0.3335], ["Bi", "2a", 0, 0, 0], ["O", "4d", 0, 0.5, 0.25]], "relaxed_in": "r²SCAN", "starting_structure": "a calculated one from the Materials Project"}, "ground_state": {"method": "r²SCAN", "program": "dft", "energy_above_hull_meV_per_atom": 0, "magnetic_order": "antiferromagnetic"}, "notes_on_the_results": {"notes": ["A magnetic oxide or halide that has no gap here may be a false metal, whose orbitals can rearrange throughout the supercell once the hole lowers the symmetry, and so make the hole too cheap. A cell of 20 atoms gives the same cost within 0.2 eV, which shows no sign of such a rearrangement. It doesn't tell whether the real crystal has a gap."]}, "run_times": {"this_property": ["HSE06 single point (10 atoms, 128 k-points, spin-polarised): 7.0 min on 16 vCPUs (AMD EPYC).", "HSE06 ΔSCF core-level binding energy from a ground state and a core-hole run, 2 runs (spin-polarised): 59 min (20 atoms, 60 k-points) and 3.1 h (40 atoms, 32 k-points) on 32 vCPUs.", "r²SCAN single point, 2 runs (10 atoms, spin-polarised): 17 s (120 k-points) and 24 s (128 k-points) on 4 vCPUs (AMD EPYC).", "r²SCAN ΔSCF core-level binding energy from a ground state and a core-hole run (40 atoms, 32 k-points, spin-polarised): 8.4 min on 16 vCPUs (AMD EPYC).", "Together these used 135 vCPU-hours."]}}